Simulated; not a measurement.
{"film": "amorphous InGaZnO₄ of low density (5.24 g/cm³)", "defect": "one H in an oxygen vacancy", "method": "Plane-wave PAW DFT in VASP 6.6.1, with the potentials In_d, Ga_d_GW, Zn, O and H, at 450 eV, in a periodic amorphous cell of about 72 metal atoms, made self-consistent at the one k-point (¼, ¼, ¼). Each run begins with a rough one in PBEsol, which in a charged cell gives a BRMIX warning, as it starts from neutral atoms. Every run is a single point at a structure that r²SCAN relaxed in our DFT code, in a cell that a learned potential had quenched. A defect's structure is a minimum from a search about one site. It needn't be the lowest there, nor its charge the stable one. The cell has one defect for about 100 O, and a uniform background cancels any charge. Its O are matched to the perfect film's by the least movement, which also names any vacant site, and a distance from the defect is from the nearest of that site and its H. r²SCAN and LAK are meta-GGAs, and HSE06 is a screened hybrid. A quadrupole coupling, as NMR sees it, is C_Q = eQV_zz/h, where V_zz is the largest principal value in size of the electric field gradient at the nucleus, with the atoms at rest and no spin. η is that tensor's asymmetry, from 0 to 1, and near 1 the sign of C_Q means little. Q is 2.85783 for ²H, −25.58 for ¹⁷O, 772 for ¹¹⁵In, 107 for ⁷¹Ga and 122 for ⁶⁷Zn, in mb (Pyykkö, Mol. Phys. 116, 1328, 2018), the last good to 8%. The cores are frozen, so their polarisation is left out. The atoms described are any H, any hydroxyl's O, the nearest metal to any H on metal and, where electrons are trapped, the nearby metal or pair of metals whose spheres gain most s electrons in r²SCAN. Beside an H, those must also match the metals that hold the electrons in our DFT code. If that leaves no O or no metal, the most changed one is added, which is that within 4 Å whose 1s level the defect moves most, up or down. In, Ga and Zn count as bonded to O within 2.65, 2.35 and 2.5 Å, and to H within 2.45, 2.2 and 2.25, and H to O within 1.3.", "film's_making": "The film is modelled by 8 cubic, periodic and stoichiometric cells of 168 atoms, with no surface and no hydrogen of their own. A learned potential cooled each from a melt, at 10 K/ps from 1,900 to 700 K, in a swollen box that it then released, which left it less dense, with wider voids. r²SCAN relaxed the cells to zero pressure, though a cube keeps a shear stress of about 1 GPa, and aged them: it put a vacancy (neutral, and +2) or a proton at each O, or a hydride beside each metal atom, relaxed, undid that and relaxed again, and kept any form that was over 0.04 eV lower with no O–O or metal–metal bond. A wider search can still find lower ones. A sputtered or ALD film isn't made so, and its structure may differ.", "known_errors": "Against PySCF's r²SCAN with all electrons in 11 small molecules, the gradients at In, Ga and Zn were on average 10 to 12% too small with the usual potentials, and 2 to 4% with semicore ones, which free the next s and p shells. With either they were about 4% too small at O, and 3% too large at H. In four cells of amorphous InGaZnO₄, semicore potentials raised In's by 10%, Ga's by 9% and Zn's by 4%. No value here is corrected for that. In five defects' cells with the usual potentials, a cutoff of 600 eV or four k-points moved an element's in r²SCAN by under 1% on average. No larger cell was tried, and no second code has repeated a film.", "lab_check": "Against seven measured couplings of Zn, Ga and O in crystalline oxides and hydroxides, r²SCAN's median miss was 20%, which misses our bar of 15%, LAK's 20% and HSE06's 18%. r²SCAN's were 20 to 26% too small at three Ga, 43% at the one Zn, and up to 17% too large at three O. With semicore potentials, which we tried afterwards, its median miss was 18%. We found none at In or H, or in a film.", "series": "Quadrupole couplings: single H atoms in oxygen vacancies in amorphous InGaZnO₄ of low density (5.24 g/cm³)", "cell": {"name": "cell 1, site 128, from a later search", "atoms_with_no_defect": "In24 Ga24 Zn24 O96", "side_Å": 13.43, "film's_density_g/cm³": 5.24}, "charge": "−1", "hydrogen_is": "H on metal", "metals_about_the_vacant_site_in_the_perfect_film": "GaZn2", "atoms_within_4_Å_of_the_defect_or_described_below,_by_their_numbers_in_this_cell,_xyz_in_Å": "the vacant site: 2.22 0.32 0.85; H 167: 0.00 0.00 0.00; Zn 70: 2.65 -0.83 1.76; Ga 46: 1.84 1.63 1.60; Zn 55: 1.51 0.14 -0.57; Zn 61: -1.47 -0.57 -0.61; O 151: -2.39 0.37 0.96; O 89: -0.86 -2.48 -0.59; O 152: 0.90 2.66 0.33; O 83: 2.28 -1.52 -1.19; O 138: 1.19 1.21 -2.18; O 84: -1.85 0.92 -1.84; O 98: 3.33 2.65 2.07; In 16: -0.32 2.46 -1.52; O 131: 2.16 -0.68 3.77; Zn 50: 1.18 -2.84 -0.32; O 126: 0.70 1.85 3.09; O 104: -0.63 -2.02 2.28; O 92: 1.98 -2.75 1.55; O 86: 4.50 -1.69 1.92; Ga 26: -2.54 2.18 1.11; Ga 27: 3.87 -1.16 -1.93; In 22: -2.21 -0.75 2.70; O 129: 4.35 0.66 -2.02; O 78: 5.81 0.92 1.45; O 128: -1.55 3.41 0.04; Ga 42: 4.95 2.19 2.81; In 15: 5.87 0.51 -0.60", "about_this_form": ["Its H is bonded as at charge +1, and metals nearby trap the two further electrons. Except in Ga-rich films with no In, such forms nearly always lie over their site's form at +1 in HSE06, even with the Fermi level at the conduction edge."], "nuclei": [{"nucleus": "²H of atom 167", "is": "an H on metal", "neighbours_(and_how_many_O_each_metal_has)": "Zn at 1.62 Å (2 O), Zn at 1.69 Å (3 O); nearest O at 2.60 and 2.69 Å", "C_Q_MHz": {"r²SCAN": 0.079, "LAK": 0.081, "HSE06": 0.082}, "η": {"r²SCAN": 0.18, "LAK": 0.17, "HSE06": 0.19}}, {"nucleus": "¹⁷O of atom 138", "is": "the most changed O within 4 Å", "neighbours_(and_how_many_O_each_metal_has)": "Ga at 1.80 Å (4 O), Zn at 1.96 Å (2 O), In at 2.07 Å (6 O)", "from_the_defect_Å": 2.76, "in_the_perfect_film": "Ga at 1.81 Å (4 O), Zn at 1.86 Å (4 O), In at 2.07 Å (6 O)", "moved_from_there_Å": 0.2, "in_the_perfect_film_in_r²SCAN": {"C_Q_MHz": 4.75, "η": 0.42}, "C_Q_MHz": {"r²SCAN": 5.01, "LAK": 4.56, "HSE06": 5.23}, "η": {"r²SCAN": 0.62, "LAK": 0.65, "HSE06": 0.6}}, {"nucleus": "⁶⁷Zn of atom 55", "is": "the nearest metal to an H on metal", "neighbours": "O at 1.93 and 1.96 Å; H at 1.62 Å; nearest metal Ga at 2.65 Å", "from_the_defect_Å": 1.59, "in_the_perfect_film": "O at 1.86, 1.87, 1.96 and 2.39 Å; nearest metal Ga at 2.71 Å", "moved_from_there_Å": 0.69, "in_the_perfect_film_in_r²SCAN": {"C_Q_MHz": 41.1, "η": 0.64}, "C_Q_MHz": {"r²SCAN": 16.9, "LAK": 16.9, "HSE06": 16.8}, "η": {"r²SCAN": 0.7, "LAK": 0.69, "HSE06": 0.73}}, {"nucleus": "⁷¹Ga of atom 46", "is": "a metal with a share of the trapped electrons", "neighbours": "O at 1.86, 1.88 and 1.89 Å; nearest metal Zn at 2.59 Å", "from_the_defect_Å": 1.56, "in_the_perfect_film": "O at 1.82, 1.83, 1.83 and 1.85 Å; nearest metal Zn at 3.09 Å", "moved_from_there_Å": 0.27, "s_electrons_gained_in_r²SCAN": 0.06, "in_the_perfect_film_in_r²SCAN": {"C_Q_MHz": 12.2, "η": 0.57}, "C_Q_MHz": {"r²SCAN": -8.6, "LAK": -9.7, "HSE06": -9.6}, "η": {"r²SCAN": 0.88, "LAK": 0.77, "HSE06": 0.81}}, {"nucleus": "⁶⁷Zn of atom 70", "is": "a metal with a share of the trapped electrons", "neighbours": "O at 2.05, 2.05 and 2.08 Å; nearest metal Ga at 2.59 Å", "from_the_defect_Å": 1.52, "in_the_perfect_film": "O at 1.88, 1.97, 1.98 and 2.02 Å; nearest metal Ga at 2.98 Å", "moved_from_there_Å": 0.35, "s_electrons_gained_in_r²SCAN": 0.05, "in_the_perfect_film_in_r²SCAN": {"C_Q_MHz": -18.9, "η": 0.13}, "C_Q_MHz": {"r²SCAN": -17.1, "LAK": -18.1, "HSE06": -18.4}, "η": {"r²SCAN": 0.2, "LAK": 0.19, "HSE06": 0.19}}], "other_atoms_within_4_Å": {"columns": "the atom (and its neighbours), its distance from the defect in Å, C_Q in MHz in the perfect film in r²SCAN, the same here in r²SCAN, LAK and HSE06, and η here in r²SCAN", "rows": ["Zn 61 (3 O and 1 H, was 4 O) 1.69 -19.5 -16.5 -16.6 -17.0 0.26", "O 151 (InGaZn) 2.60 5.07 4.95 4.53 5.21 0.59", "O 89 (In2Zn2) 2.69 -1.62 -1.54 1.41 -1.60 0.85", "O 152 (InGa2) 2.74 5.49 5.65 5.26 5.88 0.73", "O 83 (GaZn2) 2.75 4.73 5.08 4.70 5.25 0.87", "O 84 (In2Zn) 2.77 4.80 4.47 4.03 4.73 0.58", "O 98 (Ga2Zn) 2.86 5.13 4.97 4.54 5.18 0.51", "In 16 (6 O) 2.91 186 204 201 213 0.84", "O 131 (InGaZn) 3.09 5.23 5.03 4.74 5.21 0.22", "Zn 50 (4 O) 3.09 -16.7 -17.5 -17.7 -18.2 0.64", "O 126 (In2Ga) 3.10 4.71 4.70 4.15 5.03 0.36", "O 104 (In2Ga) 3.11 4.24 4.31 3.92 4.55 0.87", "O 92 (GaZn3) 3.16 1.92 -1.94 -1.89 -2.01 0.75", "O 86 (Ga2Zn2, was Ga2Zn) 3.22 3.89 3.49 3.23 3.69 0.30", "Ga 26 (4 O) 3.53 14.1 15.0 15.0 15.7 0.57", "Ga 27 (4 O) 3.56 22.2 19.8 20.0 20.7 0.78", "In 22 (5 O) 3.57 200 212 211 223 0.18", "O 129 (In2Ga, was In2GaZn) 3.59 2.63 4.27 3.94 4.48 0.29", "O 78 (InGa2Zn) 3.69 3.92 3.86 3.61 4.03 0.61", "O 128 (In2Ga2) 3.74 -2.19 -2.35 -2.29 -2.38 0.79", "Ga 42 (5 O) 3.85 8.4 -8.4 -8.5 -8.8 0.76", "In 15 (5 O) 3.94 -209 -208 -205 -220 0.77"]}, "run_times": ["r²SCAN ground state, with core levels and field gradients, in VASP, 2 runs (168 atoms): 564 to 1,159 s each on 16 vCPUs (AMD EPYC).", "LAK ground state, with core levels and field gradients, in VASP (168 atoms): 711 s on 16 vCPUs (Intel Xeon).", "HSE06 ground state, with core levels and field gradients, in VASP (168 atoms): 2,245 s on 16 vCPUs (AMD EPYC)."]}